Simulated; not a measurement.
{"formula": "CsSmSiS4", "space_group": "P2_12_12_1", "property": "point defect", "of": {"defect": "Sm vacancy"}, "method": {"name": "r²SCAN+rVV10 supercell at one k-point, searched from several starting structures in PBEsol, corrected for its size, and set against HSE06's band edges", "program": "VASP 6.6.1, with our DFT code for the band edges and the permittivity, and pydefect 0.10.1 for the correction"}, "notes": ["Charges from +3 to −3 were calculated, in a supercell of 112 atoms whose images lie 13.4 Å apart. There, at one mean-value k-point, away from Γ, VASP relaxed 61 defect structures with PBEsol, and then, with r²SCAN+rVV10, the best at each charge that the defect held. A relaxation stops, often at its first step in the second functional, once it is predicted to gain under 4 meV more in the first or 8 meV in the second, and that gain is counted. One that runs out of steps may have up to 50 meV left. The size correction (after Kumagai and Oba) uses a static permittivity of 6.3 to 11.0 by axis.", "The competing phases have Sm only as trivalent, so a real phase with another valence could raise the defect's least cost.", "The remaining notes are on the crystal's structure and ground state.", "Sm is calculated as trivalent, with its 4f electrons held in the core, so their moment and levels are left out. Its PAW file is pslibrary's, regenerated with an added f projector that was set by agreement with VASP.", "Sm's empty 4f level may really lie below the conduction band, and narrow the gap.", "The gap in r²SCAN+rVV10 is usually too narrow, unless a real 4f level lies inside it."], "caution": "Some of these results are doubtful; see the notes after them.", "structure": {"cell": {"a": 6.378, "b": 6.708, "c": 17.629}, "sites": [["Cs", "4a", -0.0032, 0.0098, 0.0325], ["Sm", "4a", 0.2069, 0.5164, 0.728], ["Si", "4a", 0.2109, 0.0182, 0.3353], ["S", "4a", 0.0517, 0.5147, 0.0933], ["S", "4a", 0.0698, 0.7489, 0.8564], ["S", "4a", 0.1061, 0.246, 0.8482], ["S", "4a", 0.1181, 0.0651, 0.221]], "relaxed_in": "r²SCAN+rVV10", "starting_structure": "a measured one from the Crystallography Open Database"}, "values": {"host_band_gap_eV": 3.82, "stable_charges": [2, 1, -1, -3], "further_charges_may_be_stable": true, "transition_levels": [{"charges": "+2/+1", "above_valence_band_eV": 0.25, "below_conduction_band_eV": 3.57}, {"charges": "+1/-1", "above_valence_band_eV": 1.05, "below_conduction_band_eV": 2.77}, {"charges": "-1/-3", "above_valence_band_eV": 2.17, "below_conduction_band_eV": 1.65}], "formation_energy_with_fermi_level_at_valence_band_top_eV": {"+3": 1.24, "+2": 1.17, "+1": 1.42, "0": 2.56, "-1": 3.51, "-3": 7.85}, "formation_energy_with_fermi_level_in_mid_gap_eV": 1.6, "growth_for_these_energies": {"favours_the_defect": "most", "chemical_potentials_from_elements_at_0_K_eV": {"Sm": -6.46}, "in_equilibrium_with": ["elemental S", "solid Cs₂Si₂S₅ (structure by analogy)"]}, "opposite_growth": {"chemical_potentials_from_elements_at_0_K_eV": {"Sm": -3.63}, "in_equilibrium_with": ["elemental Si", "solid Sm₂S₃ from the Materials Project", "solid CsSmS₂ from the Materials Project"], "adds_to_formation_energy_eV": 2.83}, "unpaired_electrons_outside_4f_shells": {"+2": 1, "+1": 0, "-1": 0, "-3": 0}}, "ground_state": {"method": "r²SCAN+rVV10", "program": "our DFT code", "energy_above_hull_meV_per_atom": 0, "magnetic_order_without_4f_moments": "none"}, "notes_on_the_results": {"notes": ["Aligned by the mean electrostatic potential, HSE06's valence-band top lies 0.41 eV below r²SCAN+rVV10's, and its conduction-band bottom 0.23 eV above r²SCAN+rVV10's, whose gap is 3.17 eV with the supercell's settings. The 4f electrons of Sm are held in the core, so any band edge, level or trapping that they would bring is left out. Unless it is said below, a deep level stays put while those edges move, so its depth changes by that edge's shift.", "The level (+1/−1) takes more than one electron at once, but there the charge 0 lies 0.10 eV higher, so near that a negative U isn't shown. The level (−1/−3) takes more than one electron at once, but there the charge −2 lies 0.06 eV higher with its hole self-trapped (and its self-interaction taken out), so near that a negative U isn't shown.", "At a charge of −3, its 7 nearest S (at first 2.83 to 3.02 Å away) move by up to 0.6 Å outwards and 0.1 Å inwards, and its 2 nearest Si (at first 3.36 to 3.41 Å away) move about 0.05 Å outwards. At a charge of −1, one S atom nearby moves 1.5 Å, and then has 1 S at 2.09 Å and 1 Si at 2.22 Å, while 2 other S atoms move 0.8 Å. At a charge of +1, one S atom nearby moves 3.4 Å, into the empty site, and then has 2 S at 2.09 to 2.13 Å. At a charge of +2, with one unpaired electron and 43% of the atoms' spin on one S, one S atom nearby moves 3.3 Å, into the empty site, and then has 4 S at 2.29 to 2.45 Å.", "The following capture's numbers are only for information, and aren't settled, since one of its two states is never stable. At a charge of −2 the defect can capture an electron from the conduction-band bottom, which frees 1.71 eV. The atoms then move, by 6.3 amu^½ Å in mass-weighted distance, and give 0.69 eV to phonons, so the emission peaks at 1.02 eV. Of that relaxation, 0.18 eV is the correction for the cell's size, mostly for the ions' polarisation beyond it. The motion and its forces are only those within the cell. By the forces that set off that motion, the phonons' mean energy is 32 meV, and so the Huang–Rhys factor is 22. That makes the band 0.35 eV wide at half its height in the cold, and 0.47 eV at 300 K. The two states' parabolas cross 0.38 eV up, which is the classical barrier to capture without light. Any error in HSE06's gap passes into these energies. This capture is at the level (−2/−3), 2.11 eV above the valence-band top and 1.71 eV below the conduction-band bottom. That isn't among the levels above, since the state at a charge of −2 misses being stable by 0.06 eV where it comes nearest. In that state the hole traps itself. 65% of its orbital is on one S, with 16% on another S nearby. The first S's bond to Si, of 2.10 Å, lengthens by 0.04 Å, its bond to Sm, of 2.80 Å, lengthens by 0.15 Å, and its 2 bonds to Cs, of 3.50 to 3.54 Å, lengthen by between 0.12 and 0.40 Å. The S moves 0.19 Å relative to those neighbours.", "At a charge of −1 or above, the vacancy's holes can bond the anions around it in many ways. So further starting structures brought those anions together, or moved one towards the empty site. The most promising new structures, if any, were also relaxed in r²SCAN+rVV10, and count where it finds them clearly lower. A still lower one isn't ruled out. That near the valence-band top, and at so high a charge, (+2/+1) may not lie in the gap at all, given the error of the correction for the cell's size.", "With the Fermi level at the valence-band top, the formation energy is 5.74 eV at a charge of −2. By these runs that charge is never stable.", "With the Fermi level less than 1.20 eV below the conduction-band bottom its energy is below zero, so it would form until it had pushed the Fermi level back.", "At a charge of +3, where it isn't stable, the last carriers may be the band's own, which only so small a cell holds near the defect. The size correction reaches 1.6 eV, so the energy at a charge of −3 is less sure. The level (+2/+1) lies inside r²SCAN's own valence band, and would leave the gap if it moved with that edge to HSE06's. By this method, the last hole at a charge of +2 is bound hardly more deeply, if at all, than one that traps itself in the perfect crystal, which gains 0.36 eV with its self-interaction avoided. So it may belong or pass to the host, and that charge may not be stable. At a charge of +2 it has in effect become S on Sm's site beside a vacancy of S. No barrier to that change was calculated, so a plain vacancy may persist, with other levels. Only the nearest neighbours are listed, so longer bonds may be left out. HSE06 often makes so wide a gap too narrow, by a few tenths of an eV or, in the widest, by over 2 eV, so levels may lie further from one edge or both than is given, and one just inside the true gap may be missed. The edges' error also passes into the formation energies of charged states, and of those with a shallow or localised carrier."], "on_the_method": {"known_error": "This sort of defect wasn't checked systematically, but donors' levels deeper than 0.1 eV were 0.4 eV from measured ones on average, and anion vacancies' 0.6 eV; formation energies were 0.5 eV off for Schottky and Frenkel pairs, nearly all in halides, and a like calculation of neutral oxygen vacancies was 0.8 eV off."}}, "run_times": {"this_property": ["Our DFT code, r²SCAN single point, 2 runs (28 atoms): 24 s (12 k-points) and 89 s (60 k-points) on 4 vCPUs (Intel Xeon).", "Our DFT code, r²SCAN single point with band energies, 3 runs (28 atoms): from 26 s (12 k-points, bands at 13 k-points) to 70 s (36 k-points, bands at 4 k-points) on 4 vCPUs, summing to 2.3 min.", "Our DFT code, HSE06 single point with band energies (28 atoms, 8 k-points, bands at 2 k-points): 3.4 min on 32 vCPUs (Intel Xeon).", "Our DFT code, r²SCAN DFPT Γ-point phonons, permittivity and Born charges with their ground state (28 atoms, 12 k-points, 72-point k-mesh for the field's response in a reduced basis): 9.1 min on 16 vCPUs (AMD EPYC).", "pydefect, finite-size charge corrections, 78 runs: 2 to 7 s each on 4 vCPUs, summing to 3.3 min.", "Its runs, timed or not, include those on the perfect crystal, and any on an element, but not those behind its hull of competing phases."]}}